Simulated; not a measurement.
{"formula": "Na2ErYTe4", "space_group": "P2/m", "property": "relaxed structure and formation energy", "method": {"name": "r²SCAN+rVV10", "program": "our DFT code"}, "notes": ["A learned potential took the relaxation's first steps, and DFT finished it. No distortion of lower symmetry was looked for, except any that an order of spins or orbitals brings, so the crystal may be unstable against one.", "The values with spin–orbit coupling rest on a further run, with no atom moved. All the others leave it out. In our tests on six compounds, our DFT code and VASP differed by 0.01 eV per atom on average in the coupling's effect on the formation energy.", "The hull is built from a list of measured and predicted phases of these elements, in the same method. Most of those were relaxed by a learned potential and then loosely by DFT, which in a few left the potential's cell as it was.", "A label such as Na1 counts that element's sites, in the structure's order.", "The formation energy is relative to bcc Na, hcp Er (taken without spin, though weak 5d moments would lower that metal by about 20 meV per atom in r²SCAN with 4f frozen), hcp Y (ferromagnetic in r²SCAN+rVV10, unlike the real metal; the moments lower that metal by about 40 meV per Y atom) and trigonal Te.", "Our list of phases has no other structure of this formula, so none was compared.", "Er is calculated as trivalent, with its 4f electrons held in the core, so their moment and levels are left out. Its PAW file is pslibrary's, regenerated with an added f projector that was set by agreement with VASP.", "Holding 4f in the core leaves false steps in formation energy from one lanthanide to the next. The energy above the hull mostly cancels these steps. A frozen 4f shell overstates the lanthanides' contraction. In our r²SCAN tests against measured cells, insulators' volumes were typically 2% too large with Pr or Nd and 1 to 2% too small with Dy to Tm, against 0.5% too large with Y, La or Lu.", "The gap in r²SCAN+rVV10 is typically 20 to 30% too narrow, by our tests.", "With spin–orbit coupling a gap in r²SCAN+rVV10 is usually too narrow, so it needn't be nearer the real one than the gap without.", "Its values with spin–orbit coupling are our DFT code's without it, plus the changes that VASP finds in r²SCAN, since our DFT code can't add it with our PAW files that hold 4f electrons in the core."], "structure": {"cell": {"a": 7.58, "b": 4.378, "c": 7.843, "beta": 108.79}, "sites": [["Na", "1a", 0, 0, 0], ["Na", "1e", 0.5, 0.5, 0], ["Er", "1f", 0, 0.5, 0.5], ["Y", "1g", 0.5, 0, 0.5], ["Te", "2m", 0.2423, 0, 0.7337], ["Te", "2n", 0.2527, 0.5, 0.2649]], "relaxed_in": "r²SCAN+rVV10", "before_relaxation": {"source": "a calculated one from the Alexandria database", "space_group": "P2/m", "cell": {"a": 7.641, "b": 4.414, "c": 7.991, "beta": 108.63}, "sites": [["Na", "1a", 0, 0, 0], ["Na", "1e", 0.5, 0.5, 0], ["Er", "1f", 0, 0.5, 0.5], ["Y", "1g", 0.5, 0, 0.5], ["Te", "2m", 0.2417, 0, 0.7305], ["Te", "2n", 0.254, 0.5, 0.2684]]}}, "values": {"formation_energy_eV_per_atom": -1.564, "energy_above_hull_meV_per_atom": 0, "band_gap_eV": 1.47, "gap_is_direct": true, "least_direct_gap_eV": 1.47, "density_g_per_cm3": 5.48, "volume_Å3_per_atom": 30.8, "magnetic_order_without_4f_moments": "none", "formation_energy_with_spin_orbit_eV_per_atom": -1.551, "band_gap_with_spin_orbit_eV": 1.16, "least_direct_gap_with_spin_orbit_eV": 1.16, "dimensions_of_bonding": 3, "is_polar": false, "nearest_neighbours_Å": {"Er–Te": 3.06, "Y–Te": 3.08, "Na–Te": 3.19}, "neighbours": {"Na1": "6 Te (2 at 3.19 and 4 at 3.20 Å) [NaTe₆ octahedron, angles 86 to 94°]", "Na2": "6 Te at 3.22 Å [NaTe₆ octahedron, angles 86 to 94°]", "Er": "6 Te at 3.06 Å [ErTe₆ octahedron]", "Y": "6 Te at 3.08 Å [YTe₆ octahedron]", "Te1": "2 Er at 3.06 Å, 1 Y at 3.08 Å and 3 Na (1 at 3.19 and 2 at 3.22 Å)", "Te2": "1 Er at 3.06 Å, 2 Y at 3.08 Å and 3 Na (2 at 3.20 and 1 at 3.22 Å)"}, "lowest_mixture_of_other_formulas": [{"formula": "NaErTe2", "space_group": "R-3m", "share_of_atoms": 0.5, "formation_energy_eV_per_atom": -1.552, "structure_is_by_analogy": true}, {"formula": "NaYTe2", "space_group": "R-3m", "share_of_atoms": 0.5, "formation_energy_eV_per_atom": -1.577, "structure_is_by_analogy": true}], "energy_above_that_mixture_meV_per_atom": 0}, "notes_on_the_results": {"notes": ["Through its 6 Te, Na1 shares edges with 6 Na, 4 Er and 2 Y, and corners with 6 Y. Through its 6 Te, Na2 shares edges with 6 Na, 2 Er and 4 Y, and corners with 6 Er. Through its 6 Te, Er shares edges with 6 Na, 2 Er and 4 Y, and corners with 6 Na. Through its 6 Te, Y shares edges with 6 Na, 4 Er and 2 Y, and corners with 6 Na.", "No moments survive from a start with parallel spins.", "The band gap is direct, at Γ. The conduction bands are as low at the zone-boundary point k = (0.5, 0.5, −0.5), to within 0.01 eV. Here k is in the reciprocal axes of the conventional cell.", "In VASP's r²SCAN, the gap with spin–orbit coupling is 1.19 eV, against 1.50 eV without it. Its band edges weren't searched for again with spin–orbit coupling, so its gap with that may be too wide."], "on_the_method": {"known_error": "On compounds with a large volume per atom in our tests, it missed measured formation enthalpies by 0.06 eV per atom and volumes by 1.7% on average. Its competing phases and elements may have used any of our builds. Put on one zero, their energies agreed within 0.13 meV per atom in nine of ten, but about one magnetic run in fifty ended in another state."}}, "run_times": {"relaxation_and_ground_state": ["The learned potential PET-OMat, first guess at the structure, which DFT may not use (8 atoms): 11 s on 4 vCPUs (AMD EPYC).", "Our DFT code, r²SCAN+rVV10 single point, 2 runs (8 atoms): 20 s (144 k-points) and 24 s (36 k-points, spin-polarised) on 4 vCPUs (Intel Xeon).", "Our DFT code, r²SCAN+rVV10 relaxation (8 atoms, 36 k-points, 6 steps): 21 s on 4 vCPUs (Intel Xeon).", "Our DFT code, r²SCAN+rVV10 single point with band energies (8 atoms, 36 k-points, bands at 108 k-points): 11 s on 16 vCPUs (Intel Xeon).", "Our DFT code, r²SCAN+rVV10 single point with band energies (8 atoms, 36 k-points, bands at 20 k-points): 30 s on 4 vCPUs (Intel Xeon)."]}}